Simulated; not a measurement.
{"formula": "SrPtGe3", "space_group": "I4mm", "property": "Bader charges", "method": {"name": "r²SCAN, with Bader's analysis of the density", "program": "our DFT code", "known_error": "In our tests on over 100 crystals, our DFT code's and VASP's mean charges of an element differed by 0.01 e in the median, and by about 0.3 e at most, in perchlorates, where our DFT code's match a calculation with all the electrons."}, "notes": ["Sites are numbered by element in the order of the structure's list, and are given only where an element's atoms differ by 0.05 e or more.", "A Bader charge is not an oxidation state: in a salt it's usually smaller, and in an alloy it also counts how the atoms share the space.", "Our own script averages the atoms' charges, and gives any maximum of the density on a bond between two like atoms of a non-metal or metalloid to those atoms.", "Electrons between the atoms, as in an electride, count as an atom's unless the density has a maximum there.", "The values leave out spin–orbit coupling."], "values": {"mean_charges_e": {"Sr": 1.42, "Pt": -1.2, "Ge": -0.07}, "charges_of_unlike_sites_e": {"Ge1": -0.28, "Ge2": 0.03}, "mean_basin_volumes_Å3": {"Sr": 18.4, "Pt": 25.2, "Ge": 19.8}}, "structure": {"cell": {"a": 4.504, "c": 10.152}, "sites": [["Sr", "2a", 0, 0, 0], ["Pt", "2a", 0, 0, 0.3533], ["Ge", "2a", 0, 0, 0.5974], ["Ge", "4b", 0, 0.5, 0.2439]], "relaxed_in": "r²SCAN", "starting_structure": "a calculated one from the Materials Project"}, "ground_state": {"method": "r²SCAN", "program": "our DFT code", "energy_above_hull_meV_per_atom": 0, "magnetic_order": "none"}, "run_times": {"this_property": ["Our DFT code, r²SCAN single point with Bader charges (5 atoms, 864 k-points): 20 s on 4 vCPUs (Intel Xeon)."]}}